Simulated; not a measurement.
{"formula": "RbFe(SeO3)(SeO4)", "space_group": "R-3m", "property": "surface energy and band edges", "of": {"face": "(1 0 -1 7)", "terminations": ["O, with FeSeO2 at 0.32 Å beneath it as cut", "O, with Rb at 0.44 Å beneath it as cut"]}, "method": {"name": "r²SCAN+U (U = 2.5 eV on Fe) on a slab, with HSE06 for the band edges that are marked so", "program": "dft"}, "notes": ["The cut breaks 9.4 Rb–O (3.11 to 3.23 Å), 3.1 Fe–O (1.96 to 2.08 Å) and 1.0 Se–O (1.65 Å) bonds per nm², for the two new faces together.", "The slab's two sides differ, so its energy and stress are their means, and any pair of numbers is in the order of the terminations.", "With a U, the d or f electrons at a face may have several states, and no other was sought.", "The slab is bare and stoichiometric. A learned potential (PET-OMat) chose its cut and starting positions, from which r²SCAN+U relaxed it, with its middle held.", "The remaining notes are on the crystal's structure and ground state.", "In our tests on oxides, the gap in r²SCAN with a U missed measured ones by 0.5 eV on average, and was about as often too wide as too narrow.", "r²SCAN+U can choose the wrong magnetic order, or give one to a crystal that really has none."], "caution": "Some of these results are doubtful; see the notes after them.", "values": {"mean_surface_energy_J_per_m2": null, "ionisation_energy_eV": null, "electron_affinity_eV": null}, "structure": {"cell": {"a": 5.447, "c": 40.867}, "sites": [["Rb", "3a", 0, 0, 0], ["Rb", "3b", 0, 0, 0.5], ["Fe", "6c", 0, 0, 0.0981], ["Se", "6c", 0, 0, 0.2289], ["Se", "6c", 0, 0, 0.385], ["O", "6c", 0, 0, 0.3455], ["O", "18h", 0.1594, 0.8406, 0.791], ["O", "18h", 0.1646, 0.8354, 0.6012]], "relaxed_in": "r²SCAN+U (U = 2.5 eV on Fe)", "starting_structure": "a measured one from the Crystallography Open Database", "slab": {"atoms": 132, "thickness_A": 22.0, "surface_cell": {"a": 5.45, "b": 17.72, "gamma": 98.8}}}, "ground_state": {"method": "r²SCAN+U", "program": "dft", "energy_above_hull_meV_per_atom": 0, "magnetic_order": "antiferromagnetic"}, "notes_on_the_results": {"notes": ["The slab, or the cell that it's set against, may not have kept the crystal's state of spins and orbitals, since the slab has under a quarter of that cell's gap. So its figures are unreliable, and none is given as a value.", "The remaining notes are on the crystal's structure and ground state.", "A non-collinear magnetic order, of which none was calculated, is likely to be lower."], "on_the_method": {"known_error": "None applies, since it gives no value."}}, "run_times": {"this_property": ["The learned potential PET-OMat, first guess at the structure, which DFT may not use (44 atoms): 16 s on 4 vCPUs (AMD EPYC).", "The learned potential PET-OMat, screening and relaxations of candidate slabs, 7 runs: from 9 s (at most 96 atoms) to 13 min (at most 200 atoms, 5 faces) on 16 vCPUs (Intel Xeon), summing to 41 min.", "r²SCAN+U relaxation in a fixed cell, 5 runs (spin-polarised, cell with vacuum): from 4.5 min (88 atoms, 3 k-points, 7 steps) to 22 min (88 atoms, 21 k-points, 6 steps) on 16 vCPUs (Intel Xeon), summing to 60 min.", "r²SCAN+U relaxation in a fixed cell, 2 runs (spin-polarised, cell with vacuum): 14 min (220 atoms, 4 k-points, 13 steps) and 25 min (132 atoms, 21 k-points, 8 steps) on 32 vCPUs (Intel Xeon).", "r²SCAN+U single point, 13 runs (spin-polarised): from 16 s (44 atoms, 32 k-points) to 29 min (132 atoms, 8 k-points, cell with vacuum) on 16 vCPUs, summing to 1.8 h.", "r²SCAN+U single point, 3 runs (132 atoms, 40 k-points, spin-polarised, cell with vacuum): 16 to 65 min each on 32 vCPUs (Intel Xeon), summing to 2.2 h.", "r²SCAN+U single point with band energies, 3 runs (spin-polarised): from 14 s (44 atoms, 15 k-points, bands at 1 k-point) to 27 min (264 atoms, 2 k-points, bands at 10 k-points, cell with vacuum) on 16 vCPUs (Intel Xeon), summing to 50 min.", "HSE06 single point with band energies (44 atoms, 15 k-points, bands at 2 k-points, spin-polarised): 2.1 min on 32 vCPUs (Intel Xeon).", "HSE06 single point, out of memory (176 atoms, 2 k-points, spin-polarised, cell with vacuum): 72 s on 16 vCPUs (Intel Xeon).", "HSE06 single point (88 atoms, 8 k-points, spin-polarised, cell with vacuum): 18 min on 32 vCPUs (Intel Xeon).", "Together these used 170 vCPU-hours.", "These runs were for 4 cuts of its faces together."]}}